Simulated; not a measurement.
{"series": "The resistance of grain boundaries in Cu (fcc): symmetric tilt about [1-10]", "what_changes": "the tilt angle, which is 0° on (001). A member keeps its usual name, which may be another description of the same boundary.", "about": "These values are gathered from the members' own records, and the series may have further members that aren't given here. A pair of members is compared in the methods that have both. The methods disagree on it if two put it in opposite orders, each by more than any stated margin, and it's otherwise too close to tell if one is within that margin. Signs are counted likewise. A percentage is null where the mean size is within the margin. Agreement between methods doesn't show that they're right.", "quantities": [{"quantity": "the specific resistance at 300 K, in fΩ m²", "methods_and_checks": ["Landauer transmission from plane-wave DFT, in r²SCAN, PBEsol and LAK (the meta-GGA of Lebeda, Aschebrock and Kümmel), across one flat, ordered boundary that r²SCAN relaxed from potentials' proposals. The resistance leaves out the perfect crystals' ballistic one. This method missed its lab check. As a share of what measured polycrystals show for each boundary crossed, which is itself uncertain by up to twofold, the median resistance of clean coincidence boundaries was about 90% in Al, 20% in Cu and 20% in Ni. Against less certain measurements it was about 50% in Au and 80% in Mo. Aluminium's coherent twin resisted 9 times as much as in its one measurement, in each of two programs. Earlier studies by this method missed too, as real boundaries in bulk metals resisted more than the calculated ones."], "members": [{"member": "Σ83 (119)[1-10] symmetric tilt boundary, at 17.9°", "note": "The bicrystal in which it was searched was distorted even in its grains' middles, so thicker grains may have another form.", "r²SCAN": 0.109, "PBEsol": 0.11, "LAK": 0.112}, {"member": "Σ33 (118)[1-10] symmetric tilt boundary, at 20.1°", "note": "Its disturbed atoms lie in separate layers, or spread over more than 9 Å, so it may include a fault beside the named boundary, and its values are those of the whole. Few or none of the search's random starts led straight to this form, so a lower one may well exist. A lower candidate was set aside, since its grains had distorted to their middles or its relaxation hadn't ended. The bicrystal in which it was searched was distorted even in its grains' middles, so thicker grains may have another form.", "r²SCAN": 0.109, "PBEsol": 0.109, "LAK": 0.112}, {"member": "Σ51 (117)[1-10] symmetric tilt boundary, at 22.8°", "r²SCAN": 0.123, "PBEsol": 0.124, "LAK": 0.127}, {"member": "Σ19 (116)[1-10] symmetric tilt boundary, at 26.5°", "note": "Its disturbed atoms lie in separate layers, or spread over more than 9 Å, so it may include a fault beside the named boundary, and its values are those of the whole. Few or none of the search's random starts led straight to this form, so a lower one may well exist. A lower candidate was set aside, since its grains had distorted to their middles or its relaxation hadn't ended. The bicrystal in which it was searched was distorted even in its grains' middles, so thicker grains may have another form.", "r²SCAN": 0.134, "PBEsol": 0.135, "LAK": 0.138}, {"member": "Σ27 (115)[1-10] symmetric tilt boundary, at 31.6°", "note": "The bicrystal in which it was searched was distorted even in its grains' middles, so thicker grains may have another form. An atom moved by 0.4 Å in the last relaxation, so this form differs from the bicrystal's.", "r²SCAN": 0.122, "PBEsol": 0.122, "LAK": 0.124}, {"member": "Σ9 (114)[1-10] symmetric tilt boundary, at 38.9°", "note": "Few or none of the search's random starts led straight to this form, so a lower one may well exist.", "r²SCAN": 0.118, "PBEsol": 0.118, "LAK": 0.122}, {"member": "Σ57 (227)[1-10] symmetric tilt boundary, at 44.0°", "note": "Few or none of the search's random starts led straight to this form, so a lower one may well exist.", "r²SCAN": 0.0958, "PBEsol": 0.0961, "LAK": 0.0981}, {"member": "Σ11 (113)[1-10] symmetric tilt boundary, at 50.5°", "r²SCAN": 0.065, "PBEsol": 0.065, "LAK": 0.067}, {"member": "Σ33 (225)[1-10] symmetric tilt boundary, at 59.0°", "note": "Its disturbed atoms lie in separate layers, or spread over more than 9 Å, so it may include a fault beside the named boundary, and its values are those of the whole. The bicrystal in which it was searched was distorted even in its grains' middles, so thicker grains may have another form.", "r²SCAN": 0.0874, "PBEsol": 0.0869, "LAK": 0.0902}, {"member": "Σ67 (337)[1-10] symmetric tilt boundary, at 62.4°", "note": "Few or none of the search's random starts led straight to this form, so a lower one may well exist. A lower candidate was set aside, since its grains had distorted to their middles or its relaxation hadn't ended. The bicrystal in which it was searched was distorted even in its grains' middles, so thicker grains may have another form. An atom moved by 0.3 Å in the last relaxation, so this form differs from the bicrystal's.", "r²SCAN": 0.0928, "PBEsol": 0.0922, "LAK": 0.096}, {"member": "Σ3 (112)[1-10] symmetric tilt boundary, at 70.5°", "r²SCAN": 0.105, "PBEsol": 0.104, "LAK": 0.109}, {"member": "Σ43 (335)[1-10] symmetric tilt boundary, at 80.6°", "r²SCAN": 0.14, "PBEsol": 0.139, "LAK": 0.145}, {"member": "Σ17 (223)[1-10] symmetric tilt boundary, at 86.6°", "r²SCAN": 0.138, "PBEsol": 0.138, "LAK": 0.142}, {"member": "Σ99 (557)[1-10] symmetric tilt boundary, at 90.6°", "note": "Few or none of the search's random starts led straight to this form, so a lower one may well exist. The bicrystal in which it was searched was distorted even in its grains' middles, so thicker grains may have another form.", "r²SCAN": 0.116, "PBEsol": 0.116, "LAK": 0.119}, {"member": "Σ17 (334)[1-10] symmetric tilt boundary, at 93.4°", "note": "Few or none of the search's random starts led straight to this form, so a lower one may well exist. The bicrystal in which it was searched was distorted even in its grains' middles, so thicker grains may have another form.", "r²SCAN": 0.111, "PBEsol": 0.112, "LAK": 0.114}, {"member": "Σ57 (445)[1-10] symmetric tilt boundary, at 97.0°", "note": "Few or none of the search's random starts led straight to this form, so a lower one may well exist.", "r²SCAN": 0.103, "PBEsol": 0.104, "LAK": 0.106}, {"member": "Σ3 (111)[1-10] symmetric tilt boundary, at 109.5°", "r²SCAN": 0.0266, "PBEsol": 0.0287, "LAK": 0.0271}, {"member": "Σ33 (554)[1-10] symmetric tilt boundary, at 121.0°", "r²SCAN": 0.113, "PBEsol": 0.114, "LAK": 0.115}, {"member": "Σ41 (443)[1-10] symmetric tilt boundary, at 124.1°", "note": "Few or none of the search's random starts led straight to this form, so a lower one may well exist. The bicrystal in which it was searched was distorted even in its grains' middles, so thicker grains may have another form. An atom moved by 0.3 Å in the last relaxation, so this form differs from the bicrystal's.", "r²SCAN": 0.14, "PBEsol": 0.14, "LAK": 0.143}, {"member": "Σ11 (332)[1-10] symmetric tilt boundary, at 129.5°", "r²SCAN": 0.185, "PBEsol": 0.184, "LAK": 0.188}, {"member": "Σ59 (553)[1-10] symmetric tilt boundary, at 134.0°", "r²SCAN": 0.211, "PBEsol": 0.21, "LAK": 0.215}, {"member": "Σ9 (221)[1-10] symmetric tilt boundary, at 141.1°", "r²SCAN": 0.248, "PBEsol": 0.245, "LAK": 0.253}, {"member": "Σ27 (552)[1-10] symmetric tilt boundary, at 148.4°", "r²SCAN": 0.241, "PBEsol": 0.238, "LAK": 0.248}, {"member": "Σ19 (331)[1-10] symmetric tilt boundary, at 153.5°", "r²SCAN": 0.256, "PBEsol": 0.253, "LAK": 0.265}, {"member": "Σ33 (441)[1-10] symmetric tilt boundary, at 159.9°", "note": "Few or none of the search's random starts led straight to this form, so a lower one may well exist. The bicrystal in which it was searched was distorted even in its grains' middles, so thicker grains may have another form.", "r²SCAN": 0.216, "PBEsol": 0.214, "LAK": 0.224}, {"member": "Σ51 (551)[1-10] symmetric tilt boundary, at 163.9°", "r²SCAN": 0.123, "PBEsol": 0.122, "LAK": 0.125}, {"member": "Σ73 (661)[1-10] symmetric tilt boundary, at 166.6°", "note": "Its disturbed atoms lie in separate layers, or spread over more than 9 Å, so it may include a fault beside the named boundary, and its values are those of the whole.", "r²SCAN": 0.161, "PBEsol": 0.161, "LAK": 0.165}, {"member": "Σ99 (771)[1-10] symmetric tilt boundary, at 168.5°", "r²SCAN": 0.082, "PBEsol": 0.081, "LAK": 0.0829}], "agreement": {"margin": 0.005, "all methods": {"on_each_member's_sign": {"agree": 28, "disagree": 0}, "on_each_pair's_order": {"agree": 347, "disagree": 0, "too_close_to_tell": 31}}, "PBEsol against r²SCAN": {"on_each_member's_sign": {"agree": 28, "disagree": 0}, "on_each_pair's_order": {"agree": 350, "disagree": 0, "too_close_to_tell": 28}, "mean_difference": -0.000346, "mean_absolute_difference_as_percent_of_the_mean_size": 0.7, "mean_absolute_difference_in_changes_between_members_as_percent_of_their_mean_size": 2.3}, "LAK against r²SCAN": {"on_each_member's_sign": {"agree": 28, "disagree": 0}, "on_each_pair's_order": {"agree": 349, "disagree": 0, "too_close_to_tell": 29}, "mean_difference": 0.0036, "mean_absolute_difference_as_percent_of_the_mean_size": 2.7, "mean_absolute_difference_in_changes_between_members_as_percent_of_their_mean_size": 3.3}}}]}